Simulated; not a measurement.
{"material": "amorphous SiO₂/largely crystalline HfO₂ with an oxide layer of 75% Ga and 25% Y", "family": "dipole layers between amorphous silica and largely crystalline hafnia", "design": {"dopant": "Ga", "codopant": "Y", "share": 25}, "added_cations_1e14_per_cm2": {"Ga": 5.44, "Y": 1.81}, "method": "Learned potentials made this structure. NEP89 quenched the two films, and PET-MAD relaxed them, and then, with every mass set to 25 u, melted the middle of the stack at 5000 K, held it at 3200 K for 4.5 ps, cooled it to 1400 K in 9 ps and then to 100 K, and relaxed it. r²SCAN at 500 eV (PAW, Γ point, dipole correction) then relaxed it for up to 12 steps, towards 0.12 eV/Å. Atoms tagged 0 stayed where the potentials put them, and those tagged 2 moved as one body. The undoped stacks' and crystalline oxides' values were calculated beforehand in the DFT code, with the same PAW files. A threshold shift is the vacuum step of a blank, which is the same stack with a layer of HfO₂, less this stack's.", "check_against_measurements": "This method missed its check: for six elements, differences between mean shifts were 0.32 V off, where 0.25 was allowed and predicting no change gives 0.44. That supports a large change's direction, and not its size. The other quantities are unchecked. No measured shift was compared for Ga. Measured with Y alone, in other stacks: −0.14 V for 0.1 nm of its oxide, and −0.22 V for 0.7 nm (Zheng et al., IEEE Transactions on Electron Devices, 2022).", "limits": "There is no silicon channel, gate metal or fixed charge, and the layer was put at the interface by hand. The potentials have no explicit long-range electrostatics. PET-MAD's energies favour large dipoles more than r²SCAN's do, so it probably exaggerates differences between layers. The slab's free faces can set its gap. The melt's height is fixed by an assumed volume for each oxide, which the added thickness mostly repeats.", "note": "This is one small glass. Its step scatters from glass to glass by 0.6 to 1.2 V, depending on the layer, so only the mean of many is a prediction. A state's shares are as the DFT code divides it among the atoms, and another division would give other shares.", "zero_of_the_shifts": "The blank only adds HfO₂ to HfO₂, which should shift nothing, yet its vacuum step lies 0.26 ± 0.05 V from that of the stack with no layer, for an unknown cause. So the zero of these shifts is unsure by about that much, and those from the blank were mostly more negative than the measured ones. This layer's mean shift is negative from the blank and positive from the stack with no layer, so the calculation doesn't show which way it moves a threshold.", "threshold_shift_of_all_cells_V": {"mean": -0.03, "standard_error": 0.063, "cells": 128, "mean_from_the_stack_with_no_layer": 0.234}, "r2SCAN": {"vacuum_step_hafnia_less_silica_eV": -1.336, "slab_gap_eV": 4.379, "highest_filled_state_shares": {"O": 0.94, "Si": 0.01, "Hf": 0.0, "Ga": 0.06, "Y": 0.0}, "lowest_empty_state_shares": {"O": 0.49, "Si": 0.02, "Hf": 0.37, "Ga": 0.1, "Y": 0.02}, "threshold_shift_V": -0.504, "largest_force_left_eV_per_angstrom": 0.074, "dopants": {"Ga": {"effective_coordination_number": 3.82, "oxygen_bond_angstrom": 1.846, "share_of_its_oxygens_on_Si": 0.65, "share_of_its_oxygens_on_Hf": 0.12}, "Y": {"effective_coordination_number": 5.02, "oxygen_bond_angstrom": 2.287, "share_of_its_oxygens_on_Si": 0.64, "share_of_its_oxygens_on_Hf": 0.18}}, "Si_O_Si_bridges": 39, "oxygens_on_one_Si": 18, "O_O_bonds": 0}, "structure_from_the_learned_potentials": {"cell_angstrom": [10.5, 10.5, 29.0], "elements": "O Si O Si O O Si Si O Si O Si O O O O Si O O O O Si Si O O O Si O O O O O Si O O O O Si O O O O Si O O Si Si Si O O O Si O O Si O O O O O O Si Si O O O O O Si Si Si Si O Hf O O Hf O O O Hf Hf O O O Hf O Hf O Hf O O Hf O O O O Hf O O O O O Hf Hf O O Hf Hf O O Hf Hf O Hf O O Hf O O O O O O O O Hf O Hf O Hf O O O O O O Hf O O O Hf Hf Hf Ga Ga O O O Ga O O O O Y Ga Ga O O O Ga O O Y", "tags": "00111000011111000101011110011001010101110110101111110011011000000000001111222222211212111121222212111111212122222222212111122221112212121111211111111111111111111111", "positions_angstrom": [[10.264, 2.8, 5.49], [2.263, 7.018, 7.034], [4.323, 9.14, 12.99], [9.283, 3.002, 15.629], [4.07, 7.913, 10.68], [3.798, 2.827, 8.279], [10.419, 5.594, 7.53], [8.931, 3.667, 5.999], [3.517, 6.931, 6.031], [5.139, 8.704, 11.637], [5.772, 1.968, 9.778], [4.304, 2.646, 9.796], [7.125, 5.204, 12.403], [5.603, 10.062, 10.907], [2.628, 7.058, 8.615], [5.298, 7.05, 7.855], [6.586, 6.3, 8.448], [7.518, 9.694, 14.165], [7.691, 7.498, 8.512], [8.663, 6.582, 10.732], [1.378, 5.684, 6.851], [7.431, 8.323, 15.009], [2.848, 0.256, 16.337], [9.221, 2.54, 10.025], [0.048, 0.417, 10.755], [4.754, 1.205, 6.338], [3.985, 2.627, 6.675], [7.886, 0.39, 9.895], [1.532, 9.962, 15.788], [5.816, 10.239, 8.309], [1.142, 0.468, 6.12], [5.818, 8.006, 18.119], [9.658, 3.0, 8.56], [8.208, 2.808, 16.787], [2.437, 2.69, 6.127], [4.234, 2.552, 13.157], [10.167, 6.987, 8.306], [7.126, 6.312, 11.284], [4.121, 4.102, 10.515], [8.962, 4.192, 14.6], [7.506, 3.908, 5.213], [1.596, 8.623, 10.733], [6.283, 0.409, 9.718], [3.308, 9.922, 7.43], [3.784, 5.468, 12.831], [5.055, 7.336, 6.268], [0.47, 9.587, 9.964], [9.036, 7.421, 9.397], [6.34, 5.781, 9.949], [8.648, 1.202, 12.332], [9.574, 8.817, 9.915], [3.051, 4.78, 11.536], [1.452, 8.335, 6.526], [1.031, 9.946, 8.527], [2.637, 7.406, 10.186], [3.369, 1.637, 10.696], [5.306, 8.948, 6.044], [2.215, 5.99, 10.866], [6.412, 7.705, 11.797], [5.923, 6.235, 5.402], [10.247, 4.506, 8.712], [1.723, 9.815, 7.105], [6.281, 4.722, 5.974], [6.855, 5.044, 7.463], [4.933, 3.802, 6.046], [8.547, 2.899, 7.382], [9.44, 5.187, 6.309], [0.447, 2.175, 7.975], [0.943, 2.064, 6.406], [4.836, 10.209, 7.003], [3.01, 2.065, 12.217], [9.04, 1.118, 10.805], [0.904, 6.744, 13.478], [0.675, 8.884, 17.489], [0.662, 6.308, 23.724], [0.657, 8.75, 23.786], [9.411, 2.362, 23.363], [2.408, 6.358, 21.765], [4.157, 6.307, 23.722], [2.409, 1.11, 21.781], [2.408, 7.604, 23.354], [4.143, 3.952, 18.575], [0.376, 7.612, 19.185], [9.408, 9.082, 21.972], [9.519, 10.094, 18.165], [5.911, 2.362, 23.363], [7.664, 10.403, 20.126], [5.921, 1.38, 19.662], [9.771, 1.63, 14.844], [2.33, 6.713, 19.568], [5.905, 6.362, 21.765], [0.348, 2.439, 19.347], [0.661, 4.945, 22.247], [2.409, 3.828, 21.966], [7.66, 8.75, 23.787], [0.659, 3.507, 23.782], [3.011, 1.693, 15.729], [9.408, 7.606, 23.356], [7.827, 2.373, 19.584], [4.156, 5.225, 20.125], [4.122, 7.715, 19.916], [5.734, 2.751, 18.144], [4.102, 10.468, 20.094], [9.392, 6.318, 19.68], [4.159, 10.197, 22.263], [2.475, 2.849, 18.189], [9.412, 6.358, 21.768], [0.803, 4.058, 18.207], [7.66, 10.198, 22.266], [5.91, 3.833, 21.968], [7.66, 1.065, 23.74], [2.409, 2.36, 23.364], [0.659, 10.197, 22.264], [9.413, 3.828, 21.964], [7.662, 4.944, 22.245], [0.662, 1.063, 23.74], [4.157, 8.748, 23.784], [9.475, 0.979, 19.681], [4.16, 1.062, 23.739], [4.128, 2.491, 20.026], [2.612, 0.21, 17.98], [8.322, 7.016, 14.417], [0.711, 5.2, 20.091], [5.91, 9.086, 21.976], [7.662, 3.507, 23.778], [5.91, 1.114, 21.781], [5.908, 7.604, 23.354], [0.088, 7.558, 16.28], [7.517, 9.22, 18.28], [0.266, 3.418, 16.321], [4.159, 4.944, 22.247], [2.408, 9.083, 21.973], [7.583, 5.154, 20.112], [9.41, 1.109, 21.782], [7.855, 7.633, 19.506], [7.657, 6.31, 23.718], [0.764, 0.04, 20.174], [2.364, 1.385, 19.659], [5.853, 5.227, 18.144], [5.929, 0.013, 18.21], [4.158, 3.505, 23.78], [7.469, 3.886, 18.297], [4.224, 9.192, 18.472], [5.902, 6.592, 19.612], [2.453, 6.096, 14.198], [7.498, 5.18, 14.165], [6.001, 4.544, 14.969], [2.511, 8.14, 18.031], [10.213, 9.266, 13.735], [10.117, 7.491, 14.517], [2.116, 3.518, 12.108], [2.446, 5.338, 18.115], [2.068, 1.013, 13.008], [2.918, 7.761, 14.736], [1.826, 9.262, 13.401], [4.519, 8.599, 14.798], [4.529, 4.116, 14.093], [5.976, 7.656, 15.028], [8.005, 8.647, 16.477], [2.837, 4.48, 14.981], [8.997, 0.21, 13.816], [4.164, 9.77, 16.217], [9.358, 4.948, 18.19], [1.544, 2.667, 14.634]]}, "structure_after_r2SCAN": {"cell_angstrom": [10.5, 10.5, 29.0], "elements": "O Si O Si O O Si Si O Si O Si O O O O Si O O O O Si Si O O O Si O O O O O Si O O O O Si O O O O Si O O Si Si Si O O O Si O O Si O O O O O O Si Si O O O O O Si Si Si Si O Hf O O Hf O O O Hf Hf O O O Hf O Hf O Hf O O Hf O O O O Hf O O O O O Hf Hf O O Hf Hf O O Hf Hf O Hf O O Hf O O O O O O O O Hf O Hf O Hf O O O O O O Hf O O O Hf Hf Hf Ga Ga O O O Ga O O O O Y Ga Ga O O O Ga O O Y", "tags": "00111000011111000101011110011001010101110110101111110011011000000000001111222222211212111121222212111111212122222222212111122221112212121111211111111111111111111111", "positions_angstrom": [[10.264, 2.8, 5.49], [2.263, 7.018, 7.034], [4.383, 9.093, 12.981], [9.378, 2.916, 15.583], [4.094, 7.886, 10.672], [3.798, 2.827, 8.279], [10.419, 5.594, 7.53], [8.931, 3.667, 5.999], [3.517, 6.931, 6.031], [5.177, 8.666, 11.617], [5.796, 1.949, 9.781], [4.325, 2.617, 9.781], [7.151, 5.15, 12.379], [5.642, 10.026, 10.895], [2.628, 7.058, 8.615], [5.298, 7.05, 7.855], [6.586, 6.3, 8.448], [7.589, 9.605, 14.164], [7.691, 7.498, 8.512], [8.676, 6.543, 10.711], [1.378, 5.684, 6.851], [7.514, 8.217, 14.979], [2.974, 0.137, 16.334], [9.23, 2.528, 10.026], [0.067, 0.406, 10.747], [4.754, 1.205, 6.338], [3.985, 2.627, 6.675], [7.91, 0.375, 9.859], [1.646, 9.862, 15.787], [5.816, 10.239, 8.309], [1.142, 0.468, 6.12], [5.945, 7.855, 18.108], [9.658, 3.0, 8.56], [8.301, 2.695, 16.735], [2.437, 2.69, 6.127], [4.252, 2.478, 13.119], [10.167, 6.987, 8.306], [7.148, 6.269, 11.27], [4.157, 4.065, 10.506], [9.039, 4.125, 14.582], [7.506, 3.908, 5.213], [1.617, 8.595, 10.726], [6.307, 0.393, 9.712], [3.308, 9.922, 7.43], [3.832, 5.396, 12.813], [5.055, 7.336, 6.268], [0.488, 9.568, 9.969], [9.04, 7.414, 9.397], [6.343, 5.762, 9.94], [8.64, 1.133, 12.316], [9.592, 8.796, 9.939], [3.08, 4.732, 11.519], [1.452, 8.335, 6.526], [1.031, 9.946, 8.527], [2.656, 7.382, 10.186], [3.384, 1.591, 10.651], [5.306, 8.948, 6.044], [2.255, 5.957, 10.864], [6.443, 7.664, 11.786], [5.923, 6.235, 5.402], [10.247, 4.506, 8.712], [1.723, 9.815, 7.105], [6.281, 4.722, 5.974], [6.855, 5.044, 7.463], [4.933, 3.802, 6.046], [8.547, 2.899, 7.382], [9.44, 5.187, 6.309], [0.447, 2.175, 7.975], [0.943, 2.064, 6.406], [4.836, 10.209, 7.003], [3.028, 2.004, 12.174], [9.055, 1.096, 10.789], [1.005, 6.721, 13.437], [0.785, 8.73, 17.463], [0.797, 6.155, 23.705], [0.792, 8.597, 23.766], [9.546, 2.209, 23.344], [2.542, 6.204, 21.746], [4.292, 6.154, 23.703], [2.543, 0.957, 21.762], [2.542, 7.45, 23.335], [4.273, 3.793, 18.565], [0.489, 7.445, 19.144], [9.543, 8.929, 21.953], [9.644, 9.931, 18.142], [6.045, 2.209, 23.344], [7.797, 10.239, 20.105], [6.054, 1.216, 19.64], [9.864, 1.554, 14.783], [2.453, 6.562, 19.54], [6.04, 6.208, 21.746], [0.465, 2.277, 19.312], [0.796, 4.792, 22.228], [2.543, 3.675, 21.947], [7.794, 8.597, 23.768], [0.794, 3.354, 23.763], [3.137, 1.575, 15.722], [9.543, 7.453, 23.337], [7.97, 2.204, 19.545], [4.288, 5.071, 20.105], [4.248, 7.556, 19.89], [5.866, 2.596, 18.143], [4.238, 10.313, 20.08], [9.517, 6.156, 19.666], [4.294, 10.043, 22.244], [2.595, 2.706, 18.189], [9.546, 6.205, 21.749], [0.923, 3.91, 18.188], [7.795, 10.045, 22.247], [6.045, 3.679, 21.949], [7.795, 0.912, 23.721], [2.544, 2.207, 23.344], [0.794, 10.044, 22.245], [9.547, 3.675, 21.945], [7.797, 4.791, 22.226], [0.797, 0.91, 23.721], [4.292, 8.595, 23.765], [9.609, 0.813, 19.663], [4.295, 0.909, 23.72], [4.26, 2.336, 20.007], [2.76, 0.081, 17.973], [8.399, 6.919, 14.363], [0.842, 5.04, 20.069], [6.045, 8.933, 21.957], [7.797, 3.354, 23.759], [6.044, 0.961, 21.762], [6.043, 7.451, 23.335], [0.2, 7.445, 16.22], [7.642, 9.062, 18.258], [0.359, 3.308, 16.294], [4.293, 4.791, 22.228], [2.543, 8.93, 21.954], [7.713, 4.993, 20.098], [9.544, 0.956, 21.763], [7.988, 7.466, 19.469], [7.792, 6.156, 23.699], [0.899, -0.118, 20.154], [2.488, 1.238, 19.647], [5.989, 5.08, 18.124], [6.063, -0.141, 18.187], [4.293, 3.352, 23.76], [7.6, 3.73, 18.282], [4.348, 9.038, 18.458], [6.033, 6.435, 19.587], [2.517, 6.017, 14.187], [7.562, 5.089, 14.13], [6.062, 4.443, 14.922], [2.623, 8.007, 18.028], [10.283, 9.197, 13.717], [10.179, 7.412, 14.463], [2.146, 3.465, 12.076], [2.567, 5.195, 18.092], [2.107, 0.937, 12.971], [3.022, 7.664, 14.728], [1.9, 9.18, 13.424], [4.62, 8.504, 14.761], [4.586, 4.037, 14.045], [6.064, 7.543, 14.995], [8.108, 8.502, 16.446], [2.889, 4.384, 14.95], [9.053, 0.133, 13.776], [4.281, 9.651, 16.197], [9.482, 4.79, 18.181], [1.657, 2.546, 14.634]]}, "run_times": ["melt and quench of 2 cells with the learned potential PET-MAD, 64 runs (164 atoms): 2,656 to 9,174 s each on 4 vCPUs (AMD EPYC, Intel Xeon).", "r²SCAN relaxation, 128 runs (164 atoms): 116 to 869 s each on 16 vCPUs (AMD EPYC, Intel Xeon).", "HSE06 single point, 4 runs (164 atoms): 796 to 1,583 s each on 16 vCPUs (Intel Xeon)."]}